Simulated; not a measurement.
{"formula": "Li2WCl6", "space_group": "R-3", "property": "relaxed structure and formation energy", "method": {"name": "r²SCAN+U+rVV10 (U = 3 eV on W)", "program": "dft", "known_error": "On oxides and halides with a U in our tests, it missed measured formation enthalpies by 0.03 eV per atom and volumes by 2% on average. Its competing phases and elements may have used any of our builds. Put on one zero, their energies agreed within 0.13 meV per atom in nine of ten, but about one magnetic run in fifty ended in another state."}, "notes": ["A learned potential took the relaxation's first steps, and DFT finished it. No distortion of lower symmetry was looked for, except any that an order of spins or orbitals brings, so the crystal may be unstable against one.", "The values with spin–orbit coupling rest on a further run, with no atom moved and the spins started along c. All the others leave it out.", "The hull is built from a list of measured and predicted phases of these elements, in the same method. Most of those were relaxed by a learned potential and then loosely by DFT, which in a few left the potential's cell as it was.", "The energies of the metals with a U, and of O₂, F₂ and Cl₂, each have a shift that is fitted to measured formation enthalpies.", "The formation energy is relative to bcc Li, W's fitted energy and Cl₂'s fitted energy.", "Its gap is called direct or indirect in the zone of the magnetic cell, which is twice as large as the crystal's primitive cell and folds its bands.", "The formation energy isn't corrected for spin–orbit coupling.", "The magnetic orders were compared without spin–orbit coupling, which is strong on W, and can change which is lowest.", "r²SCAN+U+rVV10 can choose the wrong magnetic order, or give one to a crystal that really has none."], "caution": "Some of these results are doubtful; see the notes after them.", "structure": {"cell": {"a": 6.23, "c": 17.281}, "sites": [["Li", "6c", 0, 0, 0.3325], ["W", "3a", 0, 0, 0], ["Cl", "18f", 0.0021, 0.318, 0.0792]], "relaxed_in": "r²SCAN+U+rVV10 (U = 3 eV on W)", "before_relaxation": {"source": "a calculated one, made by putting other elements into a structure from the Materials Project or the Crystallography Open Database and relaxing it with the learned potential PET-OMat", "space_group": "R-3", "cell": {"a": 6.308, "c": 19.238}, "sites": [["Li", "6c", 0, 0, 0.3332], ["W", "3a", 0, 0, 0], ["Cl", "18f", 0.0002, 0.3124, 0.071]]}}, "values": {"formation_energy_eV_per_atom": -1.504, "energy_above_hull_meV_per_atom": 0, "band_gap_eV": 1.72, "gap_is_direct": false, "least_direct_gap_eV": 1.73, "density_g_per_cm3": 3.52, "volume_Å3_per_atom": 21.52, "magnetic_order": "antiferromagnetic", "kind_of_order_is_decided_in_this_method": true, "net_moment_μB_per_formula_unit": 0.0, "band_gap_with_spin_orbit_eV": 1.71, "dimensions_of_bonding": 2, "is_polar": false, "nearest_neighbours_Å": {"W–Cl": 2.4, "Li–Cl": 2.53}, "neighbours": {"Li": "6 Cl at 2.53 Å [LiCl₆ octahedron, angles 84 to 94°]", "W": "6 Cl at 2.40 Å [WCl₆ octahedron]", "Cl": "1 W at 2.40 Å and 2 Li at 2.53 Å"}, "shortest_distances_of_other_pairs_Å": {"Li–Li": 3.6, "Li–W": 3.6}, "lowest_mixture_of_other_formulas": [{"formula": "Li5WCl8", "space_group": "Cmmm", "share_of_atoms": 0.467, "formation_energy_eV_per_atom": -1.789, "structure_is_by_analogy": true}, {"formula": "LiWCl6", "space_group": "R3", "share_of_atoms": 0.444, "formation_energy_eV_per_atom": -1.238}, {"formula": "WCl3", "space_group": "R-3", "share_of_atoms": 0.089, "formation_energy_eV_per_atom": -1.085}], "energy_above_that_mixture_meV_per_atom": -23}, "notes_on_the_results": {"notes": ["Through its 6 Cl, Li shares edges with 3 Li and 3 W. Through its 6 Cl, W shares edges with 6 Li.", "The strongest bonds, judged by their lengths, form layers, and the shortest contact between those is Cl–Cl at 3.63 Å.", "Another structure of this formula, one built by analogy with a form of K₂WCl₆, in space group C2/m, lies 57 meV per atom above the crystal.", "Occupations of the d shells' natural orbitals, out of 1 for each spin, with U = 3 eV on W: W, majority 0.99 × 2, 0.40 × 2, 0.23 and minority 0.36 × 2, 0.18, 0.14 × 2.", "The electrons with a U may settle in several states, and this is the lowest that a search found in this cell.", "The gap in r²SCAN+U+rVV10 may be too narrow, but a U on Mo or W can also open a gap in a crystal that is really a metal."]}, "run_times": {"relaxation_and_ground_state": ["r²SCAN+U+rVV10 single point, 4 runs (spin-polarised): from 9 s to 14 s (both of those: 9 atoms, 4×4×4 k-mesh) on 4 vCPUs, summing to 44 s.", "r²SCAN+U+rVV10 single point, 9 runs (spin-polarised, light settings): from 4 s (18 atoms, 18 k-points) to 24 s (18 atoms, 100 k-points) on 16 vCPUs, summing to 82 s.", "r²SCAN+U+rVV10 search for the lowest filling of the orbitals, 2 runs (spin-polarised, light settings): 31 s (18 atoms, 12 k-points) and 39 s (9 atoms, 16 k-points) on 4 vCPUs.", "r²SCAN+U+rVV10 relaxation, 3 runs (spin-polarised): from 7 s (9 atoms, 6×6×6 k-mesh, 2 steps) to 35 s (18 atoms, 108 k-points, 2 steps) on 16 vCPUs, summing to 51 s.", "r²SCAN+U+rVV10 single point (9 atoms, 4×4×4 k-mesh, light settings): 19 s on 4 vCPUs (Intel Xeon).", "r²SCAN+U+rVV10 single point with band energies, 3 runs (18 atoms, spin-polarised): from 12 s (18 k-points, bands at 14 k-points) to 26 s (108 k-points, bands at 107 k-points) on 16 vCPUs, summing to 60 s.", "r²SCAN+U+rVV10+SOC single point with band energies (18 atoms, 18 k-points, bands at 14 k-points): 20 s on 16 vCPUs (AMD EPYC).", "Together these used 66 vCPU-minutes."]}}